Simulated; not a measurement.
{"formula": "CaS", "space_group": "Fm-3m", "property": "Seebeck coefficient against doping and temperature", "of": {"carriers": "holes"}, "method": {"name": "Boltzmann equation at a constant relaxation time, on HSE06's bands with spin–orbit coupling, as our own script fitted them to its levels and r²SCAN's", "program": "The DFT code and BoltzTraP2 26.3.1"}, "notes": ["BoltzTraP2 interpolated the bands from 108 k-points that symmetry leaves distinct, and misses further points near the edges by about 1 meV.", "Each mass is that of one parabolic band with as many holes and the same conductivity or Seebeck coefficient.", "While one sign of carrier conducts, the coefficient depends on how the relaxation time changes with energy, and not on its length. The second set of values has scattering in proportion to the density of states, which in doped crystals missed measurements by more, nearly always falling short, and sometimes had the wrong sign.", "Doping only moves the Fermi level in the static crystal's bands, which is crude at 10²¹ per cm³. Phonon drag and polarons are left out, and whether the crystal can be so doped or so heated isn't calculated.", "The remaining notes are on the crystal's structure and ground state.", "The gap in r²SCAN is typically 20 to 30% too narrow, by our tests."], "caution": "Some of these results are doubtful; see the notes after them.", "values": {"net_doping_per_cm3": [1e+18, 1e+19, 1e+20, 1e+21], "seebeck_coefficient_microvolt_per_K": {"300 K": [516, 321, 150, 54], "600 K": [633, 436, 248, 101], "900 K": [700, 502, 309, 141]}, "seebeck_coefficient_with_scattering_by_density_of_states_microvolt_per_K": {"300 K": [451, 257, 89, 28], "600 K": [554, 357, 173, 55], "900 K": [619, 422, 231, 81]}, "conductivity_over_relaxation_time_1e18_per_ohm_m_s": {"300 K": [0.033, 0.33, 3.1, 27], "600 K": [0.03, 0.3, 2.9, 27], "900 K": [0.028, 0.28, 2.8, 26]}, "fermi_level_below_the_valence_band_top_eV": {"300 K": [-0.09, -0.03, 0.05, 0.23], "600 K": [-0.24, -0.12, 0.01, 0.22], "900 K": [-0.42, -0.24, -0.06, 0.19]}, "conductivity_mass_in_electron_masses": {"300 K": [0.84, 0.85, 0.92, 1.0], "600 K": [0.94, 0.95, 0.97, 1.1], "900 K": [1.0, 1.0, 1.0, 1.1]}, "seebeck_mass_in_electron_masses": {"300 K": [1.2, 1.2, 1.3, 1.8], "600 K": [1.5, 1.5, 1.6, 1.8], "900 K": [1.7, 1.7, 1.7, 1.9]}, "highest_power_factor_over_relaxation_time_1e10_W_per_m_K2_s": {"300 K": 8.9, "600 K": 28, "900 K": 51}, "doping_at_that_power_factor_per_cm3": {"300 K": 5e+20, "600 K": 8e+20, "900 K": 1e+21}, "seebeck_coefficient_at_that_power_factor_microvolt_per_K": {"300 K": 79, "600 K": 116, "900 K": 141}, "with_a_coefficient_of_at_least_100_microvolt_per_K": {"highest_power_factor_over_relaxation_time_1e10_W_per_m_K2_s": {"300 K": 8.3}, "doping_at_that_power_factor_per_cm3": {"300 K": 3e+20}, "seebeck_coefficient_at_that_power_factor_microvolt_per_K": {"300 K": 101}}, "gap_of_these_bands_eV": 3.38}, "structure": {"cell": {"a": 5.696}, "sites": [["Ca", "4a", 0, 0, 0], ["S", "4b", 0.5, 0.5, 0.5]], "relaxed_in": "r²SCAN", "starting_structure": "a measured one from the Crystallography Open Database"}, "ground_state": {"method": "r²SCAN", "program": "dft", "energy_above_hull_meV_per_atom": 0, "magnetic_order": "none"}, "notes_on_the_results": {"notes": ["The bands are r²SCAN's, corrected by a fit to HSE06's own levels at 58 k-points. Near the edges the fit misses a point that is left out of it by about 1 meV, on average.", "The bands have a gap of 3.38 eV, against a gap of 2.77 eV in r²SCAN with spin–orbit coupling.", "Within 0.3 eV of their top, the valence bands have maxima at Γ (one valley, shared by 2 bands) and at Γ (one valley, 0.10 eV lower).", "The highest power factor is sought among the dopings of 10¹⁷ to 10²¹ per cm³ that give the coefficient the carriers' own sign, and leave the Fermi level within 0.5 eV of the gap. At 900 K it is still rising at one of those limits. At 300 K its coefficient is under 100 μV/K in size, so the carriers' own conduction of heat would leave a poor thermoelectric."], "on_the_method": {"known_error": "In our only tests with gaps over 1 eV in r²SCAN, on three oxides and TiCoSb, whose gaps reach 2.2 eV, it fell short of all 14 measured coefficients, typically by a third."}}, "run_times": {"this_property": ["r²SCAN+SOC single point with band energies, 4 runs (2 atoms, 6×6×6 k-mesh): from 4 s (bands at 10 k-points) to 7 s (bands at 71 k-points) on 4 vCPUs (AMD EPYC), summing to 22 s.", "Gaussian-process model of a hybrid's correction to the bands, 3 runs: 1 to 2 s each on 4 vCPUs (AMD EPYC), summing to 4 s.", "HSE06+SOC single point with band energies, 2 runs (2 atoms, 5×5×5 k-mesh, light settings): 14 s (bands at 28 k-points) and 15 s (bands at 20 k-points) on 16 vCPUs (AMD EPYC).", "BoltzTraP2, band interpolation and Boltzmann transport (2 atoms, 4 bands, 108 irreducible k-points): 6 s on 4 vCPUs (AMD EPYC).", "BoltzTraP2, band interpolation and search for valleys (2 atoms, 4 bands, 108 irreducible k-points): 4 s on 4 vCPUs (AMD EPYC).", "Together these used 10 vCPU-minutes."]}}